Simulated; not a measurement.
{"formula": "CuRhO2", "space_group": "R-3m", "property": "point defect", "of": {"defect": "interstitial O"}, "method": {"name": "HSE06 supercell at one k-point, with the atoms held where r²SCAN left them after a search in PBEsol, and corrected for its size", "program": "VASP 6.6.1, with our DFT code for the band gap and the permittivities, and pydefect 0.10.1 for the correction"}, "notes": ["Charges from +2 to −2 were calculated, in a supercell of 72 atoms whose images lie 9.6 Å apart. There, at one mean-value k-point, away from Γ, VASP relaxed 17 defect structures with PBEsol, and then, with r²SCAN, the best at each charge that the defect held. A relaxation stops, often at its first step in the second functional, once it is predicted to gain under 4 meV more in the first or 8 meV in the second, and that gain is counted. One that runs out of steps may have up to 50 meV left. The size correction (after Kumagai and Oba) uses a static permittivity of 9.2 to 12.3 by axis.", "This method has missed carriers that trap themselves on low-spin Co in its oxides, so it may miss one on Rh here, and a level near a band edge may in truth be deeper.", "Each charge's spin was chosen at a k-point that splits degenerate levels, and in PBEsol unless another came close there, so a higher one may be the true one. Only its likeliest places were calculated, so a lower one may have been missed. Only the nearest neighbours are listed, so longer bonds may be left out.", "The remaining notes are on the crystal's structure and ground state.", "r²SCAN puts Cu's and Ag's filled d levels too high, so such a compound's gap is typically 0.8 to 1.5 eV too narrow, and can close."], "caution": "Some of these results are doubtful; see the notes after them.", "values": {"host_band_gap_eV": 2.25, "stable_charges": [1, 0, -1], "transition_levels": [{"charges": "+1/0", "above_valence_band_eV": 0.78, "below_conduction_band_eV": 1.48}, {"charges": "0/-1", "above_valence_band_eV": 1.95, "below_conduction_band_eV": 0.3}]}, "structure": {"cell": {"a": 3.085, "c": 17.024}, "sites": [["Cu", "3a", 0, 0, 0], ["Rh", "3b", 0, 0, 0.5], ["O", "6c", 0, 0, 0.1072]], "relaxed_in": "r²SCAN", "starting_structure": "a measured one from the Crystallography Open Database"}, "ground_state": {"method": "r²SCAN", "program": "our DFT code", "energy_above_hull_meV_per_atom": 0, "magnetic_order": "none"}, "notes_on_the_results": {"notes": ["VASP then ran HSE06 on three of the defect's structures and on the perfect cell, with the atoms held. Those are the states that were stable in r²SCAN or might become so, and the hybrid hasn't tested any other charge. The valence-band top is the perfect cell's highest level, moved by r²SCAN's step from its k-point to the true top, and the gap of 2.3 eV is HSE06's by our DFT code.", "As the Fermi level rises through the gap, the defect's charge goes from +1 to 0, then −1. (+1/0) lies 0.78 eV above the valence-band top and 1.48 eV below the conduction-band bottom. (0/−1) lies 1.95 eV above the valence-band top and 0.30 eV below the conduction-band bottom.", "Counting from the valence-band top, the study from r²SCAN's energies, in the same gap, has (0/−1) at 1.79 eV. Not all of that study's levels are settled.", "At a charge of −1, with one unpaired electron and 62% of the atoms' spin on one Cu and one O, it has 3 Cu at 1.85 to 1.93 Å. At a charge of 0, with two unpaired electrons and 80% of the atoms' spin on one O and three Cu, it has 3 Cu at 1.88 Å. At a charge of +1, with one unpaired electron and 69% of the atoms' spin on three Cu, it has 3 Cu at 1.86 to 1.90 Å.", "At a charge of −1, HSE06 leaves a force of 0.7 eV/Å, net of any in the perfect cell, on an atom, so that state might gain up to some tenths of an eV by relaxing."], "on_the_method": {"known_error": "This sort of defect wasn't checked systematically, but donors' levels deeper than 0.1 eV were 0.3 eV from measured ones on average, and anion vacancies' 0.5 eV."}}, "run_times": {"this_property": ["Our DFT code, r²SCAN single point (4 atoms, 256 k-points): 4 s on 4 vCPUs (AMD EPYC).", "Our DFT code, HSE06 single point with band energies (4 atoms, 432 k-points, bands at 4 k-points): 44 s on 16 vCPUs (AMD EPYC).", "Our DFT code, r²SCAN single point with band energies (4 atoms, 400 k-points, bands at 4 k-points): 6 s on 4 vCPUs (AMD EPYC).", "Our DFT code, r²SCAN DFPT Γ-point phonons, permittivity and Born charges with their ground state (4 atoms, 500 k-points, further k-points of its own for the field's response): 29 s on 4 vCPUs (Intel Xeon Platinum 8488C).", "pydefect, finite-size charge corrections, 16 runs: 2 to 3 s each on 4 vCPUs (AMD EPYC), summing to 36 s.", "Its runs, timed or not, include those on the perfect crystal, and the semilocal search for the defect's structures."]}}